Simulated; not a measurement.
{"formula": "Y4TaN5", "space_group": "I4", "property": "surface energy and work function", "of": {"face": "(0 0 1)", "terminations": ["N, with Y4N4 at 0.25 Å beneath it as cut", "Ta, with Y4N4 at 0.18 Å beneath it as cut"]}, "method": {"name": "r²SCAN on a slab", "program": "dft", "known_error": "In our r²SCAN tests, work functions were 0.2 eV too low on average and up to 0.7 (37 faces of 16 crystals), and five elements' mean surface energies within 21% of measurement; compounds' are untested."}, "notes": ["Those differ slightly, which adds to the error of any difference between the runs, and can by itself fail a check.", "The surface stress is rough: in our test on one face of a metal, it went from 0.8 to 1.9 N/m with the mesh and the thickness.", "The slab's two sides differ, so its energy and stress are their means, and any pair of numbers is in the order of the terminations.", "The slab is bare and stoichiometric. A learned potential (PET-OMat) chose its cut and starting positions, from which r²SCAN relaxed it, with its middle held. A reconstruction may have been missed, and no other thickness was tried.", "The values leave out spin–orbit coupling."], "values": {"mean_surface_energy_J_per_m2": 1.12, "work_function_eV": [1.72, 2.35], "mean_tensile_surface_stress_averaged_over_directions_N_per_m": 1.8, "outer_atoms_move_out_from_slab_middle_A": [{"N": -0.49}, {"Ta": -0.63}]}, "structure": {"cell": {"a": 7.504, "c": 4.861}, "sites": [["Y", "8c", 0.1013, 0.3013, 0], ["Ta", "2a", 0, 0, 0.4609], ["N", "2a", 0, 0, 0.0496], ["N", "8c", 0.0927, 0.2769, 0.4968]], "relaxed_in": "r²SCAN", "starting_structure": "a calculated one from the Alexandria database", "slab": {"atoms": 50, "thickness_A": 12.2, "surface_cell": {"a": 7.5, "b": 7.5, "gamma": 90.0}}}, "ground_state": {"method": "r²SCAN", "program": "dft", "energy_above_hull_meV_per_atom": 63, "magnetic_order": "none"}, "notes_on_the_results": {"notes": ["Relaxing forms new Ta–N bonds of 2.07 Å in place of severed ones.", "The cut breaks 21.3 Y–Y (3.39 Å), 14.2 Y–N (2.42 to 2.45 Å), 14.2 Y–Ta (3.27 to 3.54 Å) and 3.6 Ta–N (2.00 to 2.86 Å) bonds per nm², for the two new faces together."]}, "run_times": {"this_property": ["The learned potential PET-OMat, first guess at the structure, which DFT may not use (10 atoms): 11 s on 4 vCPUs (AMD EPYC).", "The learned potential PET-OMat, screening and relaxations of candidate slabs, 3 runs (at most 112 atoms): from 38 s (1 face) to 3.4 min (14 faces) on 16 vCPUs (AMD EPYC), summing to 4.9 min.", "r²SCAN relaxation in a fixed cell (50 atoms, 25 k-points, cell with vacuum, 7 steps): 21 s on one H100 GPU.", "r²SCAN single point (50 atoms, 64 k-points, cell with vacuum): 72 s on 16 vCPUs (AMD EPYC).", "r²SCAN single point (10 atoms, 1,728 k-points): 2.5 min on 4 vCPUs (Intel Xeon 6975P-C).", "r²SCAN relaxation in a fixed cell, 3 runs (cell with vacuum): from 71 s (30 atoms, 56 k-points, 7 steps) to 3.4 min (60 atoms, 28 k-points, 10 steps) on 16 vCPUs (AMD EPYC), summing to 6.0 min.", "r²SCAN single point, 6 runs: from 42 s (10 atoms, 1,560 k-points) to 2.8 min (60 atoms, 50 k-points, cell with vacuum) on 16 vCPUs (AMD EPYC), summing to 7.4 min.", "Together these used 5.4 vCPU-hours and 21 s of an H100.", "These runs were for 4 cuts of its faces together."]}}